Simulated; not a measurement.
{"formula": "Li3CoMnO5", "space_group": "C2/m", "property": "electric field gradients and quadrupole couplings", "method": {"name": "r²SCAN+U (U = 2.3 eV on Co and 1.7 eV on Mn)", "program": "dft", "known_error": "In our tests on 74 crystals, none a known magnet or with a U, 83 quadrupole couplings lay typically 10% from the measured ones, but small ones can be far off, and in four salts with nearly degenerate d orbitals Fe's Mössbauer splittings were mostly 1.6 to 3 times too large."}, "notes": ["The gradients are for atoms at rest. Vzz is the tensor's principal value of largest size. A coupling is the size of eQVzz/h, for the isotope's tabulated quadrupole moment Q (Stone, IAEA, INDC(NDS)-0833, 2021). A site's number counts its element's sites in the structure's order.", "The gradients are those of the magnetic state, whose order, uneven filling of the orbitals or slight distortion can give a site a gradient or an asymmetry that the structure's symmetry forbids. Where it makes a site's atoms differ, the largest is given. An NQR line leaves out the hyperfine field of that order, which would split it.", "The remaining notes are on the crystal's structure and ground state.", "In our tests on oxides, the gap in r²SCAN with a U missed measured ones by 0.5 eV on average, and was about as often too wide as too narrow.", "r²SCAN+U can choose the wrong magnetic order, or give one to a crystal that really has none."], "caution": "The crystal's structure or ground state is in some doubt; see the notes after the results.", "values": {"sites": {"Li1": {"Vzz_1e21_V_per_m2": -0.112, "asymmetry": 0.21, "isotope": "7Li", "quadrupole_coupling_size_MHz": 0.108, "highest_NQR_line_MHz": 0.054}, "Li2": {"Vzz_1e21_V_per_m2": 0.065, "asymmetry": 0.05, "isotope": "7Li", "quadrupole_coupling_size_MHz": 0.063, "highest_NQR_line_MHz": 0.032}, "Li3": {"Vzz_1e21_V_per_m2": 0.101, "asymmetry": 0.43, "isotope": "7Li", "quadrupole_coupling_size_MHz": 0.098, "highest_NQR_line_MHz": 0.05}, "Li4": {"Vzz_1e21_V_per_m2": -0.047, "asymmetry": 0.53, "isotope": "7Li", "quadrupole_coupling_size_MHz": 0.046, "highest_NQR_line_MHz": 0.024}, "Co": {"Vzz_1e21_V_per_m2": 1.47, "asymmetry": 0.11, "Vzz_axis": "towards a neighbouring O", "isotope": "59Co", "quadrupole_coupling_size_MHz": 14.9, "highest_NQR_line_MHz": 3.19}, "Mn": {"Vzz_1e21_V_per_m2": -3.53, "asymmetry": 0.43, "isotope": "55Mn", "quadrupole_coupling_size_MHz": 28.2, "highest_NQR_line_MHz": 8.18}, "O1": {"Vzz_1e21_V_per_m2": -7.99, "asymmetry": 0.28, "isotope": "17O", "quadrupole_coupling_size_MHz": 4.95, "highest_NQR_line_MHz": 1.46}, "O2": {"Vzz_1e21_V_per_m2": -2.38, "asymmetry": 0.16, "isotope": "17O", "quadrupole_coupling_size_MHz": 1.47, "highest_NQR_line_MHz": 0.44}, "O3": {"Vzz_1e21_V_per_m2": -8.22, "asymmetry": 0.4, "isotope": "17O", "quadrupole_coupling_size_MHz": 5.09, "highest_NQR_line_MHz": 1.48}}}, "structure": {"cell": {"a": 4.886, "b": 14.112, "c": 4.975, "beta": 108.9}, "sites": [["Li", "2a", 0, 0, 0], ["Li", "2d", 0, 0.5, 0.5], ["Li", "4g", 0, 0.199, 0], ["Li", "4g", 0, 0.4031, 0], ["Co", "4h", 0, 0.3006, 0.5], ["Mn", "4h", 0, 0.0996, 0.5], ["O", "4i", 0.2192, 0, 0.7283], ["O", "8j", 0.2415, 0.1988, 0.7188], ["O", "8j", 0.2475, 0.1065, 0.2759]], "relaxed_in": "r²SCAN+U (U = 2.3 eV on Co and 1.7 eV on Mn)", "starting_structure": "a calculated one from the Materials Project"}, "ground_state": {"method": "r²SCAN+U", "program": "dft", "energy_above_hull_meV_per_atom": 18, "magnetic_order": "antiferromagnetic", "kind_of_order_is_decided_in_this_method": false}, "notes_on_the_results": {"notes": ["By Löwdin's projections, Co's d orbitals hold 7.29 electrons, and dxy + dx²−y² − (dxz + dyz)/2 − dz² is +0.05, with z along the axis of Vzz. These counts move charge from anions to cations, so they compare only between sites with like neighbours, and to about 0.03 electron. A positive imbalance makes Vzz more positive, but uneven p orbitals, which aren't counted, often outweigh it.", "The remaining notes are on the crystal's structure and ground state.", "The magnetic order is undecided, since the lowest states are too close to rank with confidence.", "The gap depends on the order: in r²SCAN+U and on the same k-points, another state, with a net moment of 3.0 μB per formula unit, has a gap that is 0.25 eV narrower."]}, "run_times": {"this_property": ["r²SCAN+U single point with electric field gradients (40 atoms, 160 k-points, spin-polarised): 2.0 min on 16 vCPUs (Intel Xeon).", "r²SCAN+U single point (40 atoms, 160 k-points, spin-polarised): 2.4 min on 16 vCPUs (Intel Xeon).", "Together these used 71 vCPU-minutes."]}}